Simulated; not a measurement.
{"formula": "Cu4SiP8", "space_group": "I4_1/a", "property": "point defect", "of": {"defect": "As on P's site", "site": ["P", "16f", 0.0886, 0.1356, 0.3715]}, "method": {"name": "HSE06 supercell at one k-point, with the atoms held where r²SCAN left them after a search in PBEsol, and corrected for its size", "program": "VASP 6.6.1, with our DFT code for the band gap and the permittivities, and pydefect 0.10.1 for the correction", "known_error": "This sort of defect wasn't checked systematically, but donors' levels deeper than 0.1 eV were 0.3 eV from measured ones on average, and anion vacancies' 0.5 eV."}, "notes": ["VASP then ran HSE06 on one of the defect's structures and on the perfect cell, with the atoms held. Those are the states that were stable in r²SCAN or might become so, and the hybrid hasn't tested any other charge. The valence-band top is the perfect cell's highest level, moved by r²SCAN's step from its k-point to the true top, and the gap of 1.9 eV is HSE06's by our DFT code.", "An electron that might trap itself beside it wasn't sought. Only the nearest neighbours are listed, so longer bonds may be left out.", "The remaining notes are on the crystal's structure and ground state.", "The gap in r²SCAN is typically 20 to 30% too narrow, by our tests."], "structure": {"origin_choice": 2, "cell": {"a": 12.182, "c": 5.7}, "sites": [["Cu", "16f", 0.0121, 0.0481, 0.6893], ["Si", "4a", 0, 0.25, 0.125], ["P", "16f", 0.0886, 0.1356, 0.3715], ["P", "16f", 0.1536, 0.4776, 0.1041]], "relaxed_in": "r²SCAN", "starting_structure": "a calculated one from the Materials Project"}, "values": {"host_band_gap_eV": 1.92, "stable_charges": [0], "transition_levels": []}, "ground_state": {"method": "r²SCAN", "program": "our DFT code", "energy_above_hull_meV_per_atom": 8, "magnetic_order": "none"}, "notes_on_the_results": {"notes": ["Charges from +2 to −2 were calculated, in a supercell of 78 atoms whose images lie 12.1 Å apart. There, at one mean-value k-point, away from Γ, VASP relaxed 16 defect structures with PBEsol, and then, with r²SCAN, the best at each charge that the defect held. A relaxation stops, often at its first step in the second functional, once it is predicted to gain under 4 meV more in the first or 8 meV in the second, and that gain is counted. One that runs out of steps may have up to 50 meV left. The size correction (after Kumagai and Oba) uses a static permittivity of 15.1 to 15.5 by axis. Of two sites it is on the one that is lowest at a charge of 0, by 0.05 eV in PBEsol. Its other charges were started only there, and on another site its levels may differ.", "The defect is neutral at every Fermi level, with no level found in the gap. No positive state was found to be stable in the gap. No negative state was found to be stable in the gap.", "Counting from the valence-band top, the study from r²SCAN's energies, in the same gap, has no level in the gap.", "At a charge of 0, it has 1 P at 2.28 Å, 1 Si at 2.35 Å and 3 Cu at 2.39 to 2.67 Å, where P had 1 P at 2.18 Å, 1 Si at 2.25 Å and 3 Cu at 2.30 to 2.58 Å."]}, "run_times": {"this_property": ["Our DFT code, r²SCAN single point (26 atoms, 24 k-points): 16 s on 4 vCPUs (AMD EPYC).", "Our DFT code, HSE06 single point with band energies (26 atoms, 45 k-points, bands at 4 k-points): 5.0 min on 16 vCPUs (AMD EPYC).", "Our DFT code, r²SCAN single point with band energies (26 atoms, 45 k-points, bands at 4 k-points): 15 s on 4 vCPUs (AMD EPYC).", "Our DFT code, r²SCAN DFPT Γ-point phonons, permittivity and Born charges with their ground state (26 atoms, 45 k-points, further k-points of its own for the field's response): 1.7 min on 16 vCPUs (AMD EPYC).", "pydefect, finite-size charge corrections, 12 runs: 2 s each on 4 vCPUs (AMD EPYC), summing to 24 s.", "Its runs, timed or not, include those on the perfect crystal, and the semilocal search for the defect's structures."]}}